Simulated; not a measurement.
{"formula": "CsK3Cd2Pb2", "space_group": "Pm", "property": "refractive index and optical absorption", "method": {"name": "r²SCAN with spin–orbit coupling, by independent particles, with the shift that would give HSE06's gap without the coupling, and without excitons, local fields or phonons", "program": "dft", "known_error": "In our tests it missed 15 measured gaps of compounds of Tl, Pb or Bi by 0.4 eV on average, mostly too low, and eight refractive indices were 4% too high."}, "notes": ["Each transition is smeared by 0.1 eV, which limits how well an onset is placed.", "The remaining notes are on the crystal's structure and ground state.", "Without spin–orbit coupling, the gap in r²SCAN of a compound of Pb, Bi or Po can be far wider than the real one, as it is in PbTe and Bi₂Te₃."], "caution": "Some of these results are doubtful; see the notes after them.", "values": {"refractive_index_at_long_wavelengths": 3.64, "electronic_permittivity": 13.3, "refractive_index_at_589_nm": 3.34, "refractive_index_at_589_nm_by_polarisation": {"at 52° from c": 3.95, "along b": 3.51, "at 38° from a": 2.47}, "birefringence_at_long_wavelengths": 0.893, "birefringence_at_589_nm": 1.473, "abbe_number": null, "onset_of_direct_absorption_at_1_per_μm_eV": 0.64, "onset_above_band_gap_eV": 0.37, "onset_of_direct_absorption_at_10_per_μm_eV": 1.26, "direct_absorption_at_589_nm_per_μm": 63, "efficiency_of_an_ideal_solar_cell_0.5_μm_thick_by_direct_absorption_percent": 3.3}, "structure": {"cell": {"a": 6.97, "b": 6.638, "c": 7.392, "beta": 104.98}, "sites": [["Cs", "1a", 0, 0, 0], ["K", "1a", 0.3483, 0, 0.6634], ["K", "1b", 0.0765, 0.5, 0.358], ["K", "1b", 0.7209, 0.5, 0.6897], ["Cd", "2c", 0.5445, 0.2509, 0.1781], ["Pb", "1a", 0.7863, 0, 0.4598], ["Pb", "1b", 0.2855, 0.5, 0.9077]], "relaxed_in": "r²SCAN", "starting_structure": "a calculated one from the Open Quantum Materials Database"}, "ground_state": {"method": "r²SCAN", "program": "dft", "energy_above_hull_meV_per_atom": 12, "magnetic_order": "none"}, "notes_on_the_results": {"notes": ["Every transition is moved up by 0.12 eV, which without the coupling would make the least direct gap 0.59 eV, as in HSE06. The coupling narrows r²SCAN's least direct gap by 0.01 eV, to 0.46 eV, which the shift makes 0.58 eV. It narrows r²SCAN's band gap by 0.03 eV, and the same change turns the 0.30 eV in HSE06 into 0.27 eV.", "Some polarisation reaches 1 per μm at 0.61 eV, and at 0.72 eV all of them do, a spread of 0.12 eV. The first polarisation lies at 37° from c and the last at 43° from a, 82° apart.", "Up to 8 eV, the mean ε₂, smoothed by 0.1 eV, has a peak of 20 at 2.0 eV.", "Light of 589 nm lies above the direct gap, so the index there is the real part of a complex one, which we haven't tested and which can change fast with the wavelength. The mean index doesn't rise from 656 nm to 486, where it is 3.91 and 2.20, so it has no Abbe number.", "Sunlight (AM1.5G) offers 69.0 mA/cm² above the band gap of 0.27 eV, of which a film 500 nm thick on a mirror, with no reflection at its front, absorbs 61.5 by direct transitions. With only the radiative loss of a perfect absorber with that gap, a film's efficiency would be 3.3%.", "Without the coupling, by the same functional and shift, absorption would reach 1 per μm at 0.64 eV, which is 0.34 eV above its band gap of 0.30 eV; the spread between polarisations would be 0.18 eV; at 589 nm the absorption would be 73 per μm and the index 3.53; a film's efficiency would be 4.2%.", "The coupling could be strong enough here to have inverted the bands, which this crystal's symmetry wouldn't show. If it has, this isn't an ordinary insulator's spectrum.", "The onsets share the error of HSE06's gap. In our tests on 27 semiconductors to which it gave under 1 eV, HSE06 missed the measured gap by 0.2 eV on average."]}, "run_times": {"this_property": ["r²SCAN single point, 2 runs (8 atoms): 13 s (30 k-points) and 27 s (120 k-points) on 4 vCPUs (Intel Xeon).", "HSE06 single point with band energies, 2 runs (8 atoms, 40 k-points, bands at 5 k-points): 33 to 39 s each on 16 vCPUs (Intel Xeon).", "r²SCAN+SOC single point with band energies (8 atoms, 40 k-points, with a search for the band edges over many further k-points): 37 s on 16 vCPUs (Intel Xeon).", "r²SCAN+SOC ground state and band symmetries (8 atoms, 4×4×4 k-mesh): 2.5 min on 16 vCPUs (Intel Xeon).", "r²SCAN+SOC single point with independent-particle optics (8 atoms, 126 k-points, 1,008-point k-mesh for the optics, 216 bands): 12 min on 16 vCPUs (Intel Xeon).", "r²SCAN single point with independent-particle optics (8 atoms, 126 k-points, 1,008-point k-mesh for the optics, 108 bands): 2.2 min on 16 vCPUs (Intel Xeon).", "r²SCAN single point with independent-particle optics (8 atoms, 96 k-points, 108 bands, k·p interpolation between the k-points): 1.8 min on 4 vCPUs (Intel Xeon).", "Together these used 5.2 vCPU-hours."]}}